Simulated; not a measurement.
{"material": "amorphous SiO₂/largely crystalline HfO₂ with an oxide layer of 50% Sm and 50% Te", "family": "dipole layers between amorphous silica and largely crystalline hafnia", "design": {"dopant": "Sm", "codopant": "Te", "share": 50}, "added_cations_1e14_per_cm2": {"Sm": 3.63, "Te": 3.63}, "method": "Learned potentials made this structure. NEP89 quenched the two films, and PET-MAD relaxed them, and then, with every mass set to 25 u, melted the middle of the stack at 5000 K, held it at 3200 K for 4.5 ps, cooled it to 1400 K in 9 ps and then to 100 K, and relaxed it. r²SCAN in our DFT code at 500 eV (PAW, Γ point, dipole correction) then relaxed it for up to 12 steps, towards 0.12 eV/Å. Atoms tagged 0 stayed where the potentials put them, and those tagged 2 moved as one body. The undoped stacks' and crystalline oxides' values were calculated beforehand in our DFT code, with the same PAW files. A threshold shift is the vacuum step of a blank, which is the same stack with a layer of HfO₂, less this stack's. The learned potential is poor for open 4f shells, so it melted Y in place of Sm, and only the DFT relaxation tells the two apart. There Sm is trivalent, with its 4f electrons held in the core, so their levels are left out of the gap.", "check_against_measurements": "This method missed its check: for six elements, differences between mean shifts were 0.32 V off, where 0.25 was allowed and predicting no change gives 0.44. That supports a large change's direction, and not its size. The other quantities are unchecked. No measured shift was compared for Sm. No measured shift was compared for Te.", "limits": "There is no silicon channel, gate metal or fixed charge, and the layer was put at the interface by hand. The potentials have no explicit long-range electrostatics. PET-MAD's energies favour large dipoles more than r²SCAN's do, so it probably exaggerates differences between layers. The slab's free faces can set its gap. The melt's height is fixed by an assumed volume for each oxide, which the added thickness mostly repeats.", "note": "This is one small glass. Its step scatters from glass to glass by 0.6 to 1.2 V, depending on the layer, so only the mean of many is a prediction. A state's shares are as our DFT code divides it among the atoms, and another division would give other shares.", "caution": "Some of these results are doubtful; see the notes after them.", "zero_of_the_shifts": "The blank only adds HfO₂ to HfO₂, which should shift nothing, yet its vacuum step lies 0.26 ± 0.05 V from that of the stack with no layer, for an unknown cause. So the zero of these shifts is unsure by about that much, and those from the blank were mostly more negative than the measured ones.", "threshold_shift_of_all_cells_V": {"mean": -0.492, "standard_error": 0.078, "cells": 128, "mean_from_the_stack_with_no_layer": -0.228}, "r2SCAN": {"vacuum_step_hafnia_less_silica_eV": -0.876, "slab_gap_eV": 3.597, "highest_filled_state_shares": {"Si": 0.01, "O": 0.93, "Hf": 0.03, "Te": 0.03, "Sm": 0.02}, "lowest_empty_state_shares": {"Si": 0.01, "O": 0.45, "Hf": 0.02, "Te": 0.49, "Sm": 0.03}, "threshold_shift_V": -1.428, "largest_force_left_eV_per_angstrom": 0.101, "dopants": {"Sm": {"effective_coordination_number": 5.74, "oxygen_bond_angstrom": 2.372, "share_of_its_oxygens_on_Si": 0.28, "share_of_its_oxygens_on_Hf": 0.5}, "Te": {"effective_coordination_number": 3.35, "oxygen_bond_angstrom": 1.923, "share_of_its_oxygens_on_Si": 0.38, "share_of_its_oxygens_on_Hf": 0.23}}, "Si_O_Si_bridges": 43, "oxygens_on_one_Si": 10, "O_O_bonds": 0}, "structure_from_the_learned_potentials": {"cell_angstrom": [10.5, 10.5, 30.0], "elements": "Si O Si Si Si O O Si O O Si O O O O O Si O Si O O O O Si O Si Si O O O O Si O O O Si Si Si O O O Si Si Si Si O Si O O O O O O Si O O Si O O O O O O O O O Si O O Si O O Hf Hf O O O O Hf O Hf O O O O O O O Hf O O O O Hf Hf O O O Hf Hf O O Hf Hf O O O Hf O O O O O O O Hf Hf O Hf O O O O O O O O Hf O Hf O Hf Hf O O Hf O Hf O Hf O Hf Hf O O Te O O Te O Sm O Sm Sm O O O Te O O Sm O O Te O O", "tags": "0001010000011000011101010110001101000011101101101010110000110100111010112122212111221112112122221221222122112211222122111122111212112112212211111111111111111111111111", "positions_angstrom": [[4.517, 4.554, 6.327], [3.075, 4.313, 7.021], [4.161, 9.939, 6.344], [7.374, 7.73, 12.371], [8.043, 7.101, 6.41], [4.303, 0.657, 10.344], [4.951, 3.144, 5.671], [3.866, 0.668, 8.825], [1.1, 3.578, 8.687], [8.564, 9.489, 8.776], [5.426, 1.963, 6.688], [9.951, 10.047, 11.027], [0.344, 10.492, 13.527], [9.339, 2.092, 8.416], [1.422, 2.11, 6.58], [8.844, 5.83, 5.814], [1.598, 0.598, 7.161], [6.366, 8.418, 13.45], [3.574, 0.618, 11.777], [7.534, 8.767, 11.106], [9.036, 8.365, 6.472], [4.364, 4.736, 11.804], [6.899, 2.22, 7.253], [8.904, 6.685, 17.344], [2.257, 0.732, 8.639], [5.189, 6.103, 11.382], [8.928, 9.0, 10.27], [7.51, 6.721, 7.908], [4.508, 1.939, 8.042], [8.569, 0.456, 6.519], [0.438, 3.678, 17.192], [10.174, 7.168, 11.924], [5.689, 4.797, 7.434], [8.64, 10.164, 15.04], [2.621, 10.382, 6.125], [6.006, 6.187, 8.206], [9.541, 4.578, 6.529], [8.461, 1.982, 7.034], [4.384, 7.388, 12.081], [5.495, 6.112, 9.775], [9.686, 7.544, 10.405], [9.264, 9.726, 7.308], [3.304, 3.684, 12.518], [3.825, 9.786, 15.826], [1.624, 3.633, 7.134], [2.051, 0.089, 11.581], [0.701, 9.856, 12.094], [5.227, 0.574, 5.873], [6.701, 6.281, 12.008], [0.638, 4.596, 6.27], [1.795, 3.779, 11.95], [5.017, 7.252, 7.486], [0.866, 8.224, 12.291], [4.745, 8.574, 13.188], [9.304, 4.631, 8.163], [4.519, 5.859, 5.336], [5.155, 7.275, 5.859], [0.322, 10.137, 7.353], [3.428, 3.584, 16.953], [4.408, 10.041, 12.622], [6.736, 7.377, 5.475], [9.94, 3.3, 13.236], [4.384, 8.617, 5.438], [4.37, 9.854, 7.984], [0.077, 5.646, 12.081], [9.919, 3.538, 10.646], [0.181, 4.033, 12.01], [8.979, 3.137, 6.012], [4.035, 8.546, 14.654], [10.008, 3.449, 9.048], [3.732, 2.119, 12.382], [8.891, 7.491, 12.923], [3.716, 2.85, 23.144], [1.944, 6.419, 20.499], [8.959, 1.44, 22.658], [3.718, 1.478, 24.618], [1.969, 3.968, 22.841], [6.967, 9.056, 17.272], [0.217, 2.854, 23.139], [7.343, 2.554, 20.742], [5.462, 1.16, 20.534], [8.953, 9.944, 19.186], [5.465, 1.44, 22.658], [3.714, 6.738, 24.589], [2.059, 2.44, 18.985], [0.094, 7.785, 20.856], [5.415, 7.675, 18.999], [1.971, 9.225, 22.83], [5.424, 6.359, 20.54], [3.689, 5.267, 20.707], [7.217, 4.299, 24.662], [0.243, 5.271, 20.8], [3.713, 4.296, 24.664], [0.22, 8.108, 23.11], [5.465, 5.446, 24.227], [8.965, 3.965, 22.847], [0.322, 10.475, 20.808], [3.722, 9.534, 24.648], [8.969, 0.184, 24.235], [0.326, 9.116, 19.284], [5.464, 3.966, 22.852], [0.219, 4.298, 24.656], [7.219, 8.105, 23.114], [3.698, 3.798, 19.233], [0.216, 6.738, 24.582], [5.462, 6.693, 22.636], [3.672, 2.601, 21.0], [8.905, 6.22, 20.573], [5.474, 9.223, 22.832], [1.969, 6.698, 22.631], [2.457, 0.109, 15.834], [7.214, 7.78, 20.975], [7.214, 1.48, 24.619], [0.221, 9.536, 24.648], [0.218, 1.479, 24.609], [9.05, 1.078, 20.491], [3.721, 8.106, 23.111], [7.214, 6.738, 24.59], [7.022, 3.771, 19.088], [3.736, 7.827, 20.955], [7.11, 5.249, 20.72], [1.967, 10.351, 18.864], [8.961, 6.695, 22.632], [7.223, 9.535, 24.653], [5.389, 5.028, 18.793], [8.955, 4.575, 19.172], [3.69, 0.028, 20.763], [1.968, 5.446, 24.22], [7.469, 2.692, 17.429], [7.214, 2.852, 23.145], [0.266, 2.55, 21.063], [7.127, 9.072, 19.34], [8.966, 5.446, 24.222], [1.992, 7.826, 19.058], [7.195, 0.071, 20.788], [5.472, 0.184, 24.236], [1.972, 1.442, 22.656], [0.283, 3.716, 19.378], [8.969, 9.223, 22.83], [1.972, 0.184, 24.234], [5.44, 10.273, 19.016], [2.017, 1.167, 20.579], [3.704, 9.08, 19.25], [5.305, 2.498, 19.042], [1.957, 5.011, 18.899], [1.22, 5.327, 16.558], [9.859, 1.912, 18.807], [3.945, 8.777, 17.135], [4.624, 3.8, 15.531], [4.956, 5.615, 15.653], [7.002, 0.634, 16.454], [0.052, 9.682, 17.112], [8.863, 3.685, 16.015], [1.151, 1.284, 17.106], [0.008, 6.399, 17.64], [10.435, 5.283, 15.214], [7.708, 2.222, 14.776], [10.098, 8.988, 15.407], [8.585, 7.354, 18.813], [8.85, 7.694, 16.064], [5.684, 7.349, 16.838], [3.264, 4.004, 14.143], [5.089, 0.283, 15.704], [9.224, 1.427, 13.802], [10.189, 1.821, 15.417], [7.8, 5.583, 16.947]]}, "structure_after_r2SCAN": {"cell_angstrom": [10.5, 10.5, 30.0], "elements": "Si O Si Si Si O O Si O O Si O O O O O Si O Si O O O O Si O Si Si O O O O Si O O O Si Si Si O O O Si Si Si Si O Si O O O O O O Si O O Si O O O O O O O O O Si O O Si O O Hf Hf O O O O Hf O Hf O O O O O O O Hf O O O O Hf Hf O O O Hf Hf O O Hf Hf O O O Hf O O O O O O O Hf Hf O Hf O O O O O O O O Hf O Hf O Hf Hf O O Hf O Hf O Hf O Hf Hf O O Te O O Te O Sm O Sm Sm O O O Te O O Sm O O Te O O", "tags": "0001010000011000011101010110001101000011101101101010110000110100111010112122212111221112112122221221222122112211222122111122111212112112212211111111111111111111111111", "positions_angstrom": [[4.517, 4.554, 6.327], [3.075, 4.313, 7.021], [4.161, 9.939, 6.344], [7.477, 7.644, 12.32], [8.043, 7.101, 6.41], [4.408, 0.628, 10.305], [4.951, 3.144, 5.671], [3.866, 0.668, 8.825], [1.1, 3.578, 8.687], [8.564, 9.489, 8.776], [5.426, 1.963, 6.688], [10.047, 10.058, 10.942], [0.459, 10.578, 13.392], [9.339, 2.092, 8.416], [1.422, 2.11, 6.58], [8.844, 5.83, 5.814], [1.598, 0.598, 7.161], [6.492, 8.34, 13.412], [3.694, 0.574, 11.743], [7.627, 8.72, 11.09], [9.036, 8.365, 6.472], [4.388, 4.699, 11.762], [6.899, 2.22, 7.253], [9.017, 6.889, 17.155], [2.257, 0.732, 8.639], [5.24, 6.054, 11.37], [9.001, 8.999, 10.244], [7.51, 6.721, 7.908], [4.508, 1.939, 8.042], [8.569, 0.456, 6.519], [0.53, 3.863, 16.97], [10.298, 7.166, 11.832], [5.689, 4.797, 7.434], [8.797, 10.25, 14.842], [2.621, 10.382, 6.125], [6.006, 6.187, 8.206], [9.541, 4.578, 6.529], [8.461, 1.982, 7.034], [4.477, 7.357, 12.054], [5.514, 6.096, 9.761], [9.793, 7.564, 10.323], [9.264, 9.726, 7.308], [3.337, 3.624, 12.465], [3.92, 9.826, 15.678], [1.624, 3.633, 7.134], [2.191, 0.027, 11.487], [0.806, 9.874, 11.999], [5.227, 0.574, 5.873], [6.771, 6.206, 11.962], [0.638, 4.596, 6.27], [1.819, 3.659, 11.914], [5.017, 7.252, 7.486], [0.946, 8.249, 12.236], [4.88, 8.535, 13.14], [9.304, 4.631, 8.163], [4.519, 5.859, 5.336], [5.155, 7.275, 5.859], [0.322, 10.137, 7.353], [3.499, 3.56, 16.796], [4.548, 10.008, 12.584], [6.736, 7.377, 5.475], [9.894, 3.484, 13.208], [4.384, 8.617, 5.438], [4.37, 9.854, 7.984], [0.3, 5.674, 11.895], [9.926, 3.527, 10.641], [0.234, 4.065, 11.966], [8.979, 3.137, 6.012], [4.199, 8.494, 14.612], [10.008, 3.449, 9.048], [3.827, 2.079, 12.326], [8.998, 7.374, 12.833], [3.808, 2.926, 22.954], [2.03, 6.526, 20.309], [9.051, 1.515, 22.469], [3.81, 1.553, 24.429], [2.061, 4.043, 22.652], [7.081, 9.059, 17.11], [0.309, 2.929, 22.95], [7.442, 2.65, 20.532], [5.573, 1.266, 20.344], [9.037, 10.083, 18.98], [5.557, 1.515, 22.468], [3.806, 6.813, 24.4], [2.124, 2.579, 18.836], [0.185, 7.882, 20.661], [5.506, 7.804, 18.868], [2.063, 9.3, 22.64], [5.502, 6.455, 20.363], [3.777, 5.354, 20.521], [7.309, 4.374, 24.473], [0.331, 5.368, 20.61], [3.805, 4.371, 24.475], [0.312, 8.183, 22.921], [5.557, 5.521, 24.038], [9.057, 4.04, 22.658], [0.414, 10.576, 20.613], [3.814, 9.609, 24.459], [9.062, 0.259, 24.046], [0.413, 9.234, 19.098], [5.556, 4.041, 22.663], [0.311, 4.374, 24.467], [7.311, 8.18, 22.925], [3.783, 3.896, 19.057], [0.308, 6.813, 24.392], [5.554, 6.768, 22.446], [3.773, 2.69, 20.806], [8.994, 6.323, 20.387], [5.566, 9.298, 22.644], [2.061, 6.773, 22.442], [2.532, 0.1, 15.536], [7.324, 7.862, 20.792], [7.306, 1.555, 24.43], [0.313, 9.611, 24.459], [0.311, 1.554, 24.42], [9.136, 1.19, 20.303], [3.813, 8.181, 22.922], [7.306, 6.814, 24.401], [7.106, 3.901, 18.886], [3.815, 7.909, 20.778], [7.187, 5.346, 20.516], [2.071, 10.473, 18.69], [9.053, 6.77, 22.443], [7.315, 9.61, 24.464], [5.464, 5.172, 18.555], [9.034, 4.729, 18.96], [3.803, 0.131, 20.58], [2.06, 5.521, 24.031], [7.525, 2.944, 17.166], [7.306, 2.927, 22.956], [0.345, 2.649, 20.864], [7.225, 9.163, 19.175], [9.058, 5.521, 24.033], [2.085, 7.946, 18.883], [7.289, 0.159, 20.623], [5.564, 0.259, 24.048], [2.064, 1.517, 22.467], [0.346, 3.837, 19.182], [9.061, 9.298, 22.641], [2.064, 0.259, 24.045], [5.567, 10.408, 18.806], [2.112, 1.268, 20.398], [3.805, 9.191, 19.088], [5.41, 2.625, 18.856], [2.049, 5.138, 18.699], [1.36, 5.501, 16.399], [9.888, 2.064, 18.612], [4.006, 8.894, 17.023], [4.716, 3.671, 15.388], [5.151, 5.45, 15.414], [7.105, 0.731, 16.367], [0.161, 9.825, 16.934], [8.962, 3.924, 15.652], [1.326, 1.453, 16.883], [0.108, 6.531, 17.453], [10.675, 5.524, 14.981], [7.752, 2.232, 14.557], [10.298, 9.12, 15.232], [8.726, 7.509, 18.645], [9.033, 7.868, 15.86], [5.761, 7.296, 16.664], [3.304, 3.928, 14.077], [5.154, 0.352, 15.527], [9.273, 1.468, 13.655], [10.256, 1.914, 15.225], [7.888, 5.829, 16.726]]}, "notes_on_the_results": {"known_limit": "Where our DFT code holds a lanthanide's 4f shell in the core, it uses pslibrary's PAW files with an added f projector. That projector was set by agreement with VASP, so a repeat in VASP isn't wholly independent. "}, "run_times": ["melt and quench of 2 cells with the learned potential PET-MAD, 64 runs (166 atoms): 2,149 to 7,914 s each on 4 vCPUs (AMD EPYC, Intel Xeon).", "r²SCAN relaxation in our DFT code, 128 runs (166 atoms): 129 to 959 s each on 16 vCPUs (AMD EPYC, Intel Xeon).", "HSE06 single point in our DFT code, 4 runs (166 atoms): 522 to 1,186 s each on 16 vCPUs (AMD EPYC, Intel Xeon)."]}